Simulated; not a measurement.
{"series": "A metal's adatom takes a ligand from the terrace and desorbs (the metal and its face: Mo on Mo(110); the element that it takes: Cl; the atoms of that element that it already has: 2; its other ligands, which are O atoms: 1)", "what_changes": "the atoms of that element on the cell's terrace", "about": "These values are gathered from the members' own records, and the series may have further members that aren't given here. A pair of members is compared in the methods that have both. The methods disagree on it if two put it in opposite orders, each by more than any stated margin, and it's otherwise too close to tell if one is within that margin. Signs are counted likewise. A percentage is null where the mean size is within the margin. Agreement between methods doesn't show that they're right.", "quantities": [{"quantity": "the barrier to the ligand's uptake, from the lowest earlier minimum, in eV"}, {"quantity": "the reaction energy of the ligand's uptake, to the lowest adsorbed product found, in eV", "methods_and_checks": ["Plane-wave PAW DFT on slabs in the DFT code, with no zero-point terms. A learned potential proposed the structures, r²SCAN+rVV10 converged them, and any other method is a single point on those. This sort of step hasn't been checked against measurements. In a related check of 14 measured bonds of H, O, Cl and I atoms to metals, r²SCAN+rVV10 overbound by a mean 12% (28% in the four with a halogen), where RPBE erred by 5%. RPBE has no dispersion term, so can put a state that dispersion binds, as it does a large adsorbed molecule, far too high. The methods' agreement is therefore also counted without it."]}, {"quantity": "the desorption energy of the lowest adsorbed product found, in eV", "methods_and_checks": ["Plane-wave PAW DFT on slabs in the DFT code, with no zero-point terms. A learned potential proposed the structures, r²SCAN+rVV10 converged them, and any other method is a single point on those. This sort of step hasn't been checked against measurements. In a related check of 14 measured bonds of H, O, Cl and I atoms to metals, r²SCAN+rVV10 overbound by a mean 12% (28% in the four with a halogen), where RPBE erred by 5%. RPBE has no dispersion term, so can put a state that dispersion binds, as it does a large adsorbed molecule, far too high. The methods' agreement is therefore also counted without it."], "agreement": {"margin": 0.03, "all methods but RPBE": {"on_each_pair's_order": {"agree": 3, "disagree": 0}}, "all methods": {"on_each_pair's_order": {"agree": 3, "disagree": 0}}, "rev-vdW-DF2 against r²SCAN+rVV10": {"on_each_pair's_order": {"agree": 3, "disagree": 0}, "mean_difference": -0.457, "mean_absolute_difference_as_percent_of_the_mean_size": 8.2}, "RPBE against r²SCAN+rVV10": {"on_each_pair's_order": {"agree": 3, "disagree": 0}, "mean_difference": -2.75, "mean_absolute_difference_as_percent_of_the_mean_size": 49.1}}}, {"quantity": "the reaction energy, to the product in the gas, in eV", "methods_and_checks": ["Plane-wave PAW DFT on slabs in the DFT code, with no zero-point terms. A learned potential proposed the structures, r²SCAN+rVV10 converged them, and any other method is a single point on those. This sort of step hasn't been checked against measurements. In a related check of 14 measured bonds of H, O, Cl and I atoms to metals, r²SCAN+rVV10 overbound by a mean 12% (28% in the four with a halogen), where RPBE erred by 5%. RPBE has no dispersion term, so can put a state that dispersion binds, as it does a large adsorbed molecule, far too high. The methods' agreement is therefore also counted without it."], "agreement": {"margin": 0.03, "all methods but RPBE": {"on_each_pair's_order": {"agree": 3, "disagree": 0}}, "all methods": {"on_each_pair's_order": {"agree": 3, "disagree": 0}}, "rev-vdW-DF2 against r²SCAN+rVV10": {"on_each_pair's_order": {"agree": 3, "disagree": 0}, "mean_difference": -0.44, "mean_absolute_difference_as_percent_of_the_mean_size": 7.6}, "RPBE against r²SCAN+rVV10": {"on_each_pair's_order": {"agree": 3, "disagree": 0}, "mean_difference": -2.61, "mean_absolute_difference_as_percent_of_the_mean_size": 45.0}}}]}